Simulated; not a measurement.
{"formula": "Li8Mn2Pa2O11", "space_group": "P1", "property": "Bader charges", "method": {"name": "r²SCAN+U (U = 1.7 eV on Mn), with Bader's analysis of the density", "program": "our DFT code", "known_error": "In our tests on over 100 crystals, our DFT code's and VASP's mean charges of an element differed by 0.01 e in the median, and by about 0.3 e at most, in perchlorates, where our DFT code's match a calculation with all the electrons."}, "notes": ["Sites are numbered by element in the order of the structure's list, and are given only where an element's atoms differ by 0.05 e or more.", "A Bader charge is not an oxidation state: in a salt it's usually smaller, and in an alloy it also counts how the atoms share the space.", "Our own script averages the atoms' charges, and gives any maximum of the density on a bond between two like atoms of a non-metal or metalloid to those atoms.", "The values leave out spin–orbit coupling.", "The remaining notes are on the crystal's structure and ground state.", "Few compounds of Pa have been made, so a missing competing phase is likelier than usual.", "In our tests on oxides of divalent Mn or Ni, the gap in r²SCAN with a U was mostly too narrow, by up to 1.8 eV.", "r²SCAN+U can choose the wrong magnetic order, or give one to a crystal that really has none."], "caution": "The crystal's structure or ground state is in some doubt; see the notes after the results.", "structure": {"cell": {"a": 5.354, "b": 5.674, "c": 8.476, "alpha": 99.08, "beta": 83.05, "gamma": 88.45}, "sites": [["Li", "1a", 0, 0, 0], ["Li", "1a", 0.0863, 0.3329, 0.3273], ["Li", "1a", 0.1807, 0.3487, 0.8629], ["Li", "1a", 0.2281, 0.7713, 0.6971], ["Li", "1a", 0.3012, 0.2569, 0.52], ["Li", "1a", 0.5536, 0.6834, 0.8997], ["Li", "1a", 0.8365, -0.022, 0.3239], ["Li", "1a", 0.9091, 0.5615, 0.1003], ["Mn", "1a", 0.4855, 0.1998, 0.088], ["Mn", "1a", 0.7178, 0.5707, 0.5256], ["Pa", "1a", 0.3469, 0.7506, 0.2655], ["Pa", "1a", 0.683, 0.1222, 0.7121], ["O", "1a", 0.1527, 0.0462, 0.1969], ["O", "1a", -0.0605, 0.2387, 0.5243], ["O", "1a", 0.2843, 0.5311, 0.0456], ["O", "1a", 0.3578, 0.0177, 0.8576], ["O", "1a", 0.4599, 0.4127, 0.3352], ["O", "1a", 0.4408, 0.4424, 0.6964], ["O", "1a", 0.6757, 0.8589, 0.1194], ["O", "1a", 0.4795, -0.072, 0.5067], ["O", "1a", 0.8224, 0.2891, 0.9375], ["O", "1a", 0.9673, 0.6537, 0.3381], ["O", "1a", 0.8657, 0.7917, 0.7251]], "relaxed_in": "r²SCAN+U (U = 1.7 eV on Mn)", "starting_structure": "a calculated one from the Open Quantum Materials Database"}, "values": {"mean_charges_e": {"Li": 0.89, "Mn": 1.49, "Pa": 2.85, "O": -1.44}, "charges_of_unlike_sites_e": {"O1": -1.43, "O2": -1.44, "O3": -1.43, "O4": -1.44, "O5": -1.41, "O6": -1.47, "O7": -1.46, "O8": -1.42, "O9": -1.47, "O10": -1.43, "O11": -1.4}, "mean_basin_volumes_Å3": {"Li": 3.1, "Mn": 10.2, "Pa": 15.8, "O": 15.9}}, "ground_state": {"method": "r²SCAN+U", "program": "our DFT code", "energy_above_hull_meV_per_atom": 36, "magnetic_order": "ferrimagnetic"}, "notes_on_the_results": {"notes": ["The remaining notes are on the crystal's structure and ground state.", "The crystal's relaxation moved far from the starting structure."]}, "run_times": {"this_property": ["Our DFT code, r²SCAN+U single point with Bader charges (23 atoms, 192 k-points, spin-polarised): 2.0 min on 16 vCPUs (Intel Xeon)."]}}